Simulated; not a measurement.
{"formula": "NaEuSiO4", "space_group": "Pnma", "property": "Mössbauer parameters", "of": {"nucleus": "151Eu"}, "method": {"name": "r²SCAN", "program": "dft", "known_error": "In our tests its isomer shifts missed 26 measured ones by 1.3 mm/s on average, of a range of 14."}, "notes": ["The parameters are for atoms at rest. Velocities are for the γ ray of 21.54 keV. The coupling is eQVzz, for the ground level's tabulated quadrupole moment Q of +903 mb (Stone, IAEA, INDC(NDS)-0833, 2021).", "The isomer shift is against EuF₃, from the density at the nucleus by a straight line that is fitted to the measured shifts of 26 sites. It spreads the shifts of Eu(II) about half as widely again as they are measured. For Eu(III) it has held only in oxides and a fluoride. Beside Cl and Br, r²SCAN left that ion partly divalent, and its shift 4 mm/s too low. We haven't compared this nucleus's calculated couplings with measured ones.", "Spin–orbit coupling is left out, which can move the gradients at and beside Eu. In our tests it moved some heavy elements' by next to nothing, and Bi's in Bi₂Se₃ by over half.", "The gradients are those of the magnetic state, whose order, uneven filling of the orbitals or slight distortion can give a site a gradient or an asymmetry that the structure's symmetry forbids.", "The line was fitted to shifts from −13.6 to +0.8 mm/s, so one outside that range may be further off.", "The remaining notes are on the crystal's structure and ground state.", "r²SCAN puts Eu's filled 4f levels too high, which narrows the gap of a compound of divalent Eu or closes it, and its volume can be 5% too small. It also binds trivalent Eu too weakly, by about 0.6 eV for each Eu atom beyond its usual error, in our test against measurement.", "Beside the open 4f shell of trivalent Ce, Eu or Yb, the gap in r²SCAN usually opens at the 4f levels, and was 4 to 8 times too narrow in our tests on five oxides.", "r²SCAN can choose the wrong magnetic order, or give one to a crystal that really has none."], "caution": "The crystal's structure or ground state is in some doubt; see the notes after the results.", "values": {"sites": {"Eu": {"isomer_shift_mm_per_s": 1.9, "quadrupole_coupling_mm_per_s": null}}}, "structure": {"cell": {"a": 11.26, "b": 6.59, "c": 5.122}, "sites": [["Na", "4a", 0, 0, 0], ["Eu", "4c", 0.2193, 0.25, 0.4859], ["Si", "4c", 0.404, 0.25, 0.9319], ["O", "4c", 0.0396, 0.25, 0.6778], ["O", "4c", 0.3942, 0.25, 0.2468], ["O", "8d", 0.1662, 0.5559, 0.2961]], "relaxed_in": "r²SCAN", "starting_structure": "a guess, made by putting other elements into another crystal's structure, and relaxing or resizing it with learned potentials"}, "ground_state": {"method": "r²SCAN", "program": "dft", "energy_above_hull_meV_per_atom": 0, "magnetic_order": "ferromagnetic"}, "notes_on_the_results": {"notes": ["At Eu the calculation gives a quadrupole coupling eQVzz of +17.60 mm/s, from Vzz = +14.0 at 69° to its shortest bond (to O) and η = 0.52, with Vzz in 10²¹ V/m².", "No quadrupole coupling is given as a value, since the f shell isn't half full, and this calculation can't be relied on for which of its orbitals are filled.", "No hyperfine field is given, since in our tests at Eu and Gd its contact part was 3 to 8 times the whole measured field.", "The remaining notes are on the crystal's structure and ground state.", "Learned potentials relaxed some other structures of this formula and put them higher, and DFT didn't calculate them, so one may still be lower.", "Its Eu has a moment of about 6 μB, which marks it as trivalent, or nearly so. The real trivalent ion has no moment in its ground state, since its orbital moment, which is left out here, cancels its spin. r²SCAN also puts its one empty majority-spin 4f level at or just above the Fermi level, which closes any real gap or makes it far too narrow."]}, "run_times": {"this_property": ["r²SCAN single point with electric field gradients (28 atoms, 128 k-points, spin-polarised): 89 s on 16 vCPUs (Intel Xeon)."]}}